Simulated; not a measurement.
{"formula": "Ba5RhI5", "space_group": "C2/m", "property": "Bader charges", "method": {"name": "r²SCAN+rVV10, with Bader's analysis of the density", "program": "our DFT code", "known_error": "In our tests on over 100 crystals, our DFT code's and VASP's mean charges of an element differed by 0.01 e in the median, and by about 0.3 e at most, in perchlorates, where our DFT code's match a calculation with all the electrons."}, "notes": ["Sites are numbered by element in the order of the structure's list, and are given only where an element's atoms differ by 0.05 e or more.", "A Bader charge is not an oxidation state: in a salt it's usually smaller, and in an alloy it also counts how the atoms share the space.", "Our own script averages the atoms' charges, and gives any maximum of the density on a bond between two like atoms of a non-metal or metalloid to those atoms.", "Electrons between the atoms, as in an electride, count as an atom's unless the density has a maximum there.", "The values leave out spin–orbit coupling."], "values": {"mean_charges_e": {"Ba": 1.25, "Rh": -2.19, "I": -0.81}, "charges_of_unlike_sites_e": {"Ba1": 1.34, "Ba2": 1.24, "Ba3": 1.21, "I1": -0.77, "I2": -0.81, "I3": -0.83}, "mean_basin_volumes_Å3": {"Ba": 31.0, "Rh": 47.7, "I": 56.2}}, "structure": {"cell": {"a": 15.579, "b": 7.034, "c": 9.604, "beta": 109.69}, "sites": [["Ba", "2a", 0, 0, 0], ["Ba", "4i", 0.3576, 0, 0.7101], ["Ba", "4i", 0.3604, 0, 0.1374], ["Rh", "2b", 0, 0.5, 0], ["I", "2d", 0, 0.5, 0.5], ["I", "4i", 0.1644, 0, 0.8182], ["I", "4i", 0.1903, 0, 0.334]], "relaxed_in": "r²SCAN+rVV10", "starting_structure": "a calculated one from the Alexandria database"}, "ground_state": {"method": "r²SCAN+rVV10", "program": "our DFT code", "energy_above_hull_meV_per_atom": 19, "magnetic_order": "none"}, "notes_on_the_results": {"notes": ["The basins leave out 2% of the cell, where the density is under 0.001 electrons per bohr³."]}, "run_times": {"this_property": ["Our DFT code, r²SCAN+rVV10 single point with Bader charges (11 atoms, 200 k-points): 72 s on 16 vCPUs (Intel Xeon)."]}}